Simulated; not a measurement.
{"formula": "Y3PdIn3Si2", "space_group": "P-62m", "property": "plasma frequency and Fermi velocity", "method": {"name": "r²SCAN", "program": "The DFT code and BoltzTraP2 26.3.1", "known_error": "In our tests on 28 metals, its plasma frequencies missed the measured ones by 13% in the median and were mostly too high, most of all in the magnets Fe and FeSn, at 1.7 and 2.6 times the measured."}, "notes": ["BoltzTraP2 interpolated the bands from 96 irreducible k-points. The sums over the Fermi surface are at 300 K, without spin–orbit coupling. The plasma frequency is Drude's, unscreened. All electrons are taken to have one mean free path λ, which isn't calculated. Correlations that make electrons heavier are left out."], "values": {"plasma_frequency_eV": 3.15, "rms_fermi_velocity_1e5_m_per_s": 4.59, "resistivity_times_mean_free_path_1e-16_ohm_m2": 24.1, "lowest_plasma_frequency_eV": 2.71, "highest_plasma_frequency_eV": 3.35, "resistivity_times_mean_free_path_along_best_axis_1e-16_ohm_m2": 21.8, "resistivity_times_mean_free_path_along_worst_axis_1e-16_ohm_m2": 30.7}, "structure": {"cell": {"a": 7.23, "c": 4.31}, "sites": [["Y", "3f", 0.4122, 0, 0], ["Pd", "1a", 0, 0, 0], ["In", "3g", 0.7524, 0, 0.5], ["Si", "2d", "1/3", "2/3", 0.5]], "relaxed_in": "r²SCAN", "starting_structure": "a calculated one from the Alexandria database"}, "ground_state": {"method": "r²SCAN", "program": "dft", "energy_above_hull_meV_per_atom": 55, "magnetic_order": "none"}, "notes_on_the_results": {"notes": ["The plasma frequency is 3.35 eV in the ab plane and 2.71 along c, with a root mean square of 3.15. On their own k-mesh, these sums have 0.39 states per eV and atom at the Fermi level.", "The resistivity times λ is 21.8 × 10⁻¹⁶ Ω m² in the ab plane and 30.7 along c, with a harmonic mean of 24.1."]}, "run_times": {"this_property": ["r²SCAN single point with band energies, 2 runs (9 atoms, 324 k-points): 22 s (bands at 48 k-points) and 28 s (bands at 96 k-points) on 4 vCPUs (AMD EPYC).", "r²SCAN single point with band energies (9 atoms, 324 k-points, bands at 320 k-points): 20 s on 16 vCPUs (AMD EPYC).", "BoltzTraP2, band interpolation and Boltzmann transport, 2 runs (9 atoms, 5 bands): 3 s (48 irreducible k-points) and 4 s (96 irreducible k-points) on 4 vCPUs (AMD EPYC).", "Together these used 9.1 vCPU-minutes."]}}